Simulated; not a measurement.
{"material": "AlN with Sr on 25% of the cation sites and Sn on 25% of the cation sites, stress-free", "series": ["AlN with 12 X on cation sites and 12 Sn on cation sites, in a cell of 48 formula units, stress-free: the element X changes", "AlN with 12 Sr on cation sites and 12 X on cation sites, in a cell of 48 formula units, stress-free: the element X changes", "AlN with n Sr on cation sites and n Sn on cation sites, in a cell of 48 formula units, stress-free: the number n changes"], "method": "Plane-wave PAW DFT in our DFT code, with static nuclei, in a neutral periodic cell of 48 formula units, Al24Sr12Sn12N48. Structures were searched with the learned potential PET-MAD, which also proposed the steps, and relaxed on r²SCAN+rVV10's forces at the k-point (¼, ¼, ¼). Values in r²SCAN, PBEsol and LDA are each relaxed again in that functional, on its own lattice, and HSE06's are single points on the r²SCAN+rVV10 structures. Energies, gaps and charges are taken on four k-points that include Γ, after a search for lower electronic states, which also tries spin in the main method, and in the others if the gap is narrow. A gap is between the last filled and the first empty level there, a defect's included. The smooth cutoff is centred at 570 eV, or 510 eV in HSE06. The cell's size and c/a are free, and it keeps its hexagonal or cubic shape. The cations are in one fixed quasi-random arrangement. Coordinations are Hoppe's effective ones, with their weighted bond lengths. The layered structure is the wurtzite's own cell, relaxed with each column's mean buckling held at zero, so it needn't be a minimum. Rock salt and zinc blende have a quasi-random arrangement of their own. Two cells' levels are lined up by the mean electrostatic potential at their N atoms. There is no vibrational, surface or interface energy.", "known_errors": ["The checks against measurements give mean differences, for r²SCAN+rVV10 unless another method is named. Our marks were set beforehand. A value's is in brackets, and changes between compositions or stresses have to be within 50% of their size, with 80% going the right way.", "The lattice constant a, against AlScN and GaScN films: 0.8% off on 13 values (mark 1%); the changes are 31% off; 9 of 9 go the right way. This met our marks.", "The ratio c/a, against AlScN, AlBN, GaScN and ZnMgO films: 0.9% off on 20 values (mark 1.5%); the changes are 33% off; 12 of 12 go the right way. This met our marks.", "The HSE06 gap, against AlScN, AlBN, AlYN and ZnMgO films: 12% off on 13 values (mark 10%); the changes are 39% off; 7 of 8 go the right way. This missed our marks.", "The dopant's share past which rock salt is lower than wurtzite, against where it first appears in films: 33% off on 4 values (mark 25%). This missed our marks. It's 49% against 35 to 40% in AlScN, 37% against 58% in ZnMgO, and 19% against 30% in AlCrN.", "Other dopants weren't checked, nor the effects of vacancies or strain.", "VASP's r²SCAN+rVV10 differs by 1% on 7 energies (of 339 meV per formula unit on average).", "In undoped crystals, on 33 energies (of 350 meV per formula unit on average), the differences from the RPA are 3% for r²SCAN+rVV10, 5% for r²SCAN, 9% for PBEsol, 6% for LDA and 4% for HSE06.", "A doped cell's stress-free phases are searched twice, the second time harder. So a lower form may remain.", "Another quasi-random arrangement of the dopants changed 36 energies between phases by 5% on average, and 27 meV per formula unit at most."], "energy_over_the_wurtzite_phase_meV_per_formula_unit": {"zinc blende": {"r²SCAN+rVV10": 95.5, "r²SCAN": 96.0, "PBEsol": 85.7, "LDA": 86.4, "HSE06": 99.4, "methods_agree_on_the_sign": "yes"}}, "lowest_of_these": {"r²SCAN+rVV10": "wurtzite", "r²SCAN": "wurtzite", "PBEsol": "wurtzite", "LDA": "wurtzite", "HSE06": "wurtzite"}, "changes": {"from": "AlN, stress-free", "the zinc blende phase's energy over the wurtzite phase's, in meV per formula unit": {"r²SCAN+rVV10": 47.6, "r²SCAN": 47.7, "PBEsol": 41.2, "LDA": 41.3, "HSE06": 47.1, "methods_agree_on_the_sign": "yes"}, "the wurtzite phase's gap, in eV": {"r²SCAN+rVV10": -4.58, "r²SCAN": -4.58, "PBEsol": -4.07, "LDA": -4.33, "HSE06": -4.61, "methods_agree_on_the_sign": "yes"}, "the wurtzite phase's last filled and first empty levels, in eV": {"HSE06": [1.85, -2.75]}}, "phases": {"wurtzite": {"search": "PET-MAD relaxed 59 starts, of which 59 kept this phase, and r²SCAN+rVV10 refined 3.", "r²SCAN+rVV10": {"a_A": 3.433, "c_A": 5.394, "c_over_a": 1.571, "mean_u": 0.3872, "least_and_most_buckling_of_a_column_A": [0.08, 0.93], "volume_per_cation_site_A3": 27.52, "by_element": {"Al": {"coordination": 3.8, "bond_A": 1.914, "bader_charge_e": 2.48}, "Sr": {"coordination": 4.2, "bond_A": 2.454, "bader_charge_e": 1.44}, "Sn": {"coordination": 3.9, "bond_A": 2.075, "bader_charge_e": 1.94}, "N": {"coordination": 3.0, "bond_A": 1.968, "bader_charge_e": -2.08}}}, "r²SCAN": {"a_A": 3.442, "c_A": 5.408}, "PBEsol": {"a_A": 3.435, "c_A": 5.397}, "LDA": {"a_A": 3.405, "c_A": 5.348}, "gap_eV": {"r²SCAN+rVV10": 0.31, "r²SCAN": 0.32, "PBEsol": 0.04, "LDA": 0.09, "HSE06": 1.02}}, "layered hexagonal (held flat)": {"not_found": "In r²SCAN+rVV10 it distorted past our own limit of 0.40 Å rms. It ended 0.44 Å rms from that lattice's sites. That end lies at +273.2 meV per formula unit from the wurtzite phase."}, "rock salt": {"search": "PET-MAD relaxed 27 starts, of which 0 kept this phase, and r²SCAN+rVV10 refined 2.", "not_found": "In r²SCAN+rVV10 it distorted past our own limit of 0.40 Å rms. It ended 0.60 Å rms from that lattice's sites. That end lies at +205.3 meV per formula unit from the wurtzite phase."}, "zinc blende": {"search": "PET-MAD relaxed 51 starts, of which 51 kept this phase, and r²SCAN+rVV10 refined 2.", "r²SCAN+rVV10": {"a_A": 4.788, "volume_per_cation_site_A3": 27.44, "by_element": {"Al": {"coordination": 3.7, "bond_A": 1.916, "bader_charge_e": 2.47}, "Sn": {"coordination": 3.9, "bond_A": 2.084, "bader_charge_e": 1.92}, "Sr": {"coordination": 4.0, "bond_A": 2.418, "bader_charge_e": 1.43}, "N": {"coordination": 3.0, "bond_A": 1.972, "bader_charge_e": -2.07}}}, "r²SCAN": {"a_A": 4.806}, "PBEsol": {"a_A": 4.791}, "LDA": {"a_A": 4.749}, "gap_eV": {"r²SCAN+rVV10": 0.42, "r²SCAN": 0.42, "PBEsol": 0.14, "LDA": 0.23, "HSE06": 1.09}, "last_filled_and_first_empty_levels'_shifts_from_the_wurtzite_phase_eV": {"HSE06": [-0.08, -0.02]}}}, "r²SCAN+rVV10_structure_of_the_wurtzite_phase": {"cell_A": [[10.299, 0.0, 0.0], [0.0, 11.892, 0.0], [0.0, 0.0, 10.787]], "fractional_positions": {"Al": "0.0059 0.9973 0.0011; 0.1662 0.2457 0.9917; 0.9825 0.0141 0.5034; 0.1156 0.2575 0.5114; 0.9755 0.1760 0.7482; 0.1348 0.4026 0.7381; 0.9825 0.6623 0.2636; 0.9854 0.4982 0.5139; 0.9908 0.6543 0.7381; 0.3416 0.1874 0.2575; 0.5151 0.4210 0.2695; 0.5253 0.2538 0.4981; 0.5156 0.9343 0.2724; 0.5262 0.9100 0.7543; 0.8274 0.2603 0.9781; 0.6808 0.9998 0.5042; 0.8315 0.2481 0.5132; 0.6706 0.1681 0.7368; 0.8290 0.4186 0.7404; 0.6699 0.4968 0.9987; 0.8301 0.9158 0.2718; 0.6790 0.4993 0.5099; 0.8341 0.7482 0.4993; 0.6849 0.6600 0.7443", "Sr": "0.9934 0.1648 0.2270; 0.1498 0.4181 0.2433; 0.1681 0.9261 0.2362; 0.1475 0.9218 0.7579; 0.3720 0.0097 0.9889; 0.3447 0.0184 0.4979; 0.3251 0.1745 0.7223; 0.5142 0.4087 0.7494; 0.3197 0.4775 0.0201; 0.3312 0.6529 0.7308; 0.7238 0.0116 0.0049; 0.8375 0.7579 0.0054", "Sn": "0.9861 0.4945 0.9815; 0.1626 0.7472 0.0064; 0.1403 0.7616 0.5029; 0.5100 0.2589 0.0053; 0.5119 0.7425 0.9879; 0.3369 0.6682 0.2680; 0.3221 0.4226 0.4904; 0.5161 0.7610 0.5156; 0.6630 0.1638 0.2570; 0.8188 0.4191 0.2537; 0.6664 0.6717 0.2610; 0.8384 0.9174 0.7281", "N": "0.9457 0.9779 0.1624; 0.2005 0.2360 0.1630; 0.9787 0.1706 0.4515; 0.1193 0.4081 0.4576; 0.9684 0.0358 0.6703; 0.1104 0.2570 0.6815; 0.9912 0.1670 0.9432; 0.1294 0.3918 0.9209; 0.9540 0.5246 0.1746; 0.1497 0.7078 0.2019; 0.9804 0.6522 0.4410; 0.1289 0.9280 0.4636; 0.9845 0.4967 0.6920; 0.1290 0.7315 0.6828; 0.0198 0.6523 0.9148; 0.1650 0.9171 0.9963; 0.3822 0.0332 0.2465; 0.5041 0.2657 0.2095; 0.3317 0.2395 0.4395; 0.5376 0.4108 0.4475; 0.3689 0.9703 0.7253; 0.5333 0.2287 0.6594; 0.3359 0.2130 0.9352; 0.5250 0.4216 0.9723; 0.3625 0.5000 0.2611; 0.5022 0.7664 0.1995; 0.3319 0.7034 0.4555; 0.5434 0.9132 0.4413; 0.2973 0.4530 0.6763; 0.5463 0.7540 0.6993; 0.3345 0.6738 0.9642; 0.5621 0.8924 0.9256; 0.6739 0.9938 0.2269; 0.7987 0.2684 0.1590; 0.6785 0.1657 0.4479; 0.8293 0.4139 0.4495; 0.6691 0.0047 0.6841; 0.8222 0.2601 0.6920; 0.6738 0.1933 0.9148; 0.8173 0.4163 0.9262; 0.6554 0.5066 0.1912; 0.8354 0.7567 0.2367; 0.6747 0.6576 0.4521; 0.8346 0.9151 0.4546; 0.7012 0.5154 0.6770; 0.8370 0.7394 0.6808; 0.6600 0.6375 0.9239; 0.9009 0.9177 0.9002"}}, "run_times": ["one phase's search with PET-MAD, and its r²SCAN+rVV10 relaxations in our DFT code, 6 runs (96 atoms): 192 to 656 s each on 8 vCPUs (AMD EPYC 9755, Intel Xeon).", "one route's r²SCAN+rVV10 relaxations and elastic bands in our DFT code, with starts and steps from PET-MAD (96 atoms): 2,380 s on 8 vCPUs (AMD EPYC 9755).", "r²SCAN+rVV10 single points in our DFT code, with a search for lower electronic states and Bader charges (96 atoms): 1,183 s on 8 vCPUs (AMD EPYC 9755).", "the phases, bands and saddle relaxed again in r²SCAN, in our DFT code, with steps from PET-MAD (96 atoms): 438 s on 8 vCPUs (AMD EPYC 9755).", "r²SCAN single points in our DFT code, with a search for lower electronic states (96 atoms): 545 s on 8 vCPUs (AMD EPYC 9755).", "the phases, bands and saddle relaxed again in PBEsol, in our DFT code, with steps from PET-MAD (96 atoms): 494 s on 8 vCPUs (AMD EPYC 9755).", "PBEsol single points in our DFT code, with a search for lower electronic states (96 atoms): 669 s on 8 vCPUs (AMD EPYC 9755).", "the phases, bands and saddle relaxed again in LDA, in our DFT code, with steps from PET-MAD (96 atoms): 576 s on 8 vCPUs (AMD EPYC 9755).", "LDA single points in our DFT code, with a search for lower electronic states (96 atoms): 541 s on 8 vCPUs (AMD EPYC 9755).", "HSE06 single points in our DFT code, with a search for lower electronic states (96 atoms): 95 s on one H100."]}